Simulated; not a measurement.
{"formula": "Ti3FeB7", "space_group": "Cmcm", "property": "relaxed structure and formation energy", "method": {"name": "r²SCAN", "program": "dft", "known_error": "On alloys and other crystals with few anions or none in our tests, it missed measured formation enthalpies by 0.05 eV per atom and volumes by 1.5% on average. Its competing phases and elements may have used any of our builds. Put on one zero, their energies agreed within 0.13 meV per atom in nine of ten, but about one magnetic run in fifty ended in another state."}, "notes": ["A learned potential took the relaxation's first steps, and DFT finished it. No distortion of lower symmetry was looked for, except any that an order of spins or orbitals brings, so the crystal may be unstable against one.", "The hull is built from a list of measured and predicted phases of these elements, in the same method. Most of those were relaxed by a learned potential and then loosely by DFT, which in a few left the potential's cell as it was.", "In our tests the cohesive energies of 22 transition metals missed by 0.4 eV per atom on average, and a compound carries its elements' errors in proportion.", "The states at the Fermi level are averaged over about 0.1 eV.", "A label such as Ti1 counts that element's sites, in the structure's order.", "The formation energy is relative to ω-Ti (lower in r²SCAN than its usual form), ferromagnetic bcc Fe and α-rhombohedral B.", "Our list of phases has no other structure of this formula, so none was compared.", "r²SCAN puts the magnetic metals Cr, Fe and Co too low in energy beside many of their compounds, so one that has been made can seem unstable, most of all where that element is among its competing phases. In our tests, the formation energies of CoSb, Co₂P, Zr₂Co, HfCo₂, FeGe, FeSi and Cr₃Si lay about 0.1 to 0.2 eV per atom above measured ones, but those of Pt's alloys with Cr or Fe (CrPt₃, FePt, FePt₃ and Fe₃Pt) lay about as far below."], "values": {"formation_energy_eV_per_atom": -0.839, "energy_above_hull_meV_per_atom": 122, "cohesive_energy_eV_per_atom": 6.48, "band_gap_eV": 0.0, "states_at_fermi_level_per_eV_per_atom": 0.33, "unenhanced_sommerfeld_coefficient_mJ_per_K2_per_mol_of_atoms": 0.78, "density_g_per_cm3": 4.85, "volume_Å3_per_atom": 8.55, "magnetic_order": "none", "dimensions_of_bonding": 3, "is_polar": false, "nearest_neighbours_Å": {"B–B": 1.68, "Fe–B": 2.1, "Ti–B": 2.32}, "neighbours": {"Ti1": "11 B at 2.40 to 2.62 Å, 1 Fe at 2.81 Å and 8 Ti (6 at 3.09 and 2 at 3.28 Å)", "Ti2": "11 B at 2.32 to 2.41 Å, 2 Fe at 2.74 and 2.77 Å and 7 Ti at 3.09 to 3.44 Å", "Fe": "10 B (4 at 2.10, 4 at 2.13 and 2 at 2.22 Å) and 5 Ti (2 at 2.74, 2 at 2.77 and 1 at 2.81 Å)", "B1": "2 B at 1.76 Å (100° apart), 2 Fe at 2.22 Å and 5 Ti (4 at 2.38 and 1 at 2.62 Å)", "B2": "3 B (1 at 1.69 and 2 at 1.76 Å) and 6 Ti at 2.33 to 2.47 Å", "B3 and B4": "3 B at 1.68 to 1.76 Å, 2 Fe at 2.10 to 2.13 Å and 4 Ti at 2.32 to 2.40 Å"}, "shortest_distances_of_other_pairs_Å": {"Fe–Fe": 3.09}, "lowest_mixture_of_other_formulas": [{"formula": "TiB2", "space_group": "P6/mmm", "share_of_atoms": 0.818, "formation_energy_eV_per_atom": -1.115, "structure_is_from": "the Materials Project"}, {"formula": "FeB", "space_group": "Cmcm", "share_of_atoms": 0.182, "formation_energy_eV_per_atom": -0.265, "structure_is_from": "the Materials Project"}], "energy_above_that_mixture_meV_per_atom": 122}, "structure": {"cell": {"a": 3.088, "b": 14.058, "c": 8.671}, "sites": [["Ti", "4c", 0, 0.2477, 0.25], ["Ti", "8f", 0, 0.1068, 0.5515], ["Fe", "4c", 0, 0.0476, 0.25], ["B", "4c", 0, 0.4338, 0.25], ["B", "8f", 0, 0.2722, 0.5325], ["B", "8f", 0, 0.3678, 0.6513], ["B", "8f", 0, 0.486, 0.5943]], "relaxed_in": "r²SCAN", "before_relaxation": {"source": "a calculated one from the Alexandria database", "space_group": "Cmcm", "cell": {"a": 3.1, "b": 14.093, "c": 8.707}, "sites": [["Ti", "4c", 0, 0.2474, 0.25], ["Ti", "8f", 0, 0.1069, 0.5508], ["Fe", "4c", 0, 0.0473, 0.25], ["B", "4c", 0, 0.4334, 0.25], ["B", "8f", 0, 0.272, 0.5327], ["B", "8f", 0, 0.3676, 0.6513], ["B", "8f", 0, 0.4862, 0.5942]]}}, "notes_on_the_results": {"notes": ["No lower state came from starting with parallel or opposed spins. The first, coarse run had moments, which died in the relaxation."]}, "run_times": {"relaxation_and_ground_state": ["The learned potential PET-OMat, first guess at the structure, which DFT may not use (22 atoms): 11 s on 4 vCPUs (Intel Xeon).", "r²SCAN single point, 3 runs (22 atoms): from 14 s (180 k-points, light settings) to 51 s (81 k-points, spin-polarised) on 4 vCPUs (Intel Xeon), summing to 93 s.", "r²SCAN single point, 13 runs: from 8 s (22 atoms, 192 k-points, spin-polarised, light settings) to 55 s (44 atoms, 96 k-points, spin-polarised, light settings) on 16 vCPUs, summing to 4.8 min.", "r²SCAN relaxation, 8 runs (spin-polarised): from 32 s (44 atoms, 96 k-points, 9 steps) to 2.4 min (44 atoms, 90 k-points, 9 steps) on 16 vCPUs, summing to 9.2 min.", "r²SCAN single point, 2 runs (spin-polarised, light settings): 98 s (44 atoms, 80 k-points) and 2.9 min (22 atoms, 192 k-points) on 16 vCPUs (AMD EPYC).", "r²SCAN single point with band energies (22 atoms, 240 k-points, bands at 242 k-points): 8 s on 16 vCPUs (AMD EPYC).", "Together these used 5.1 vCPU-hours."]}}